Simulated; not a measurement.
{"formula": "CaAuP", "space_group": "P6_3/mmc", "property": "Seebeck coefficient against doping and temperature", "of": {"carriers": "holes"}, "method": {"name": "Boltzmann equation at a constant relaxation time, on HSE06's bands with spin–orbit coupling", "program": "The DFT code and BoltzTraP2 26.3.1", "known_error": "In our tests on five undoped semimetals at 300 K, it had the wrong sign in two, and missed the measured coefficients by 8 to 79 μV/K, while it gave another, Fe₂VAl, a false gap of about 1 eV. In later tests with the DFT code on ScAs and WSi₂, whose bands overlap by over 1 eV, it had the right signs, and missed their small coefficients by up to 7 μV/K. Our only test on a doped crystal whose bands overlap by over 0.1 eV in r²SCAN was Cu₃SbSe₄, which is really a semiconductor, and there it missed measured coefficients by up to 370 μV/K. Our tests had bands that were fitted to HSE06's levels at fewer k-points."}, "notes": ["Each mass is that of one parabolic band with as many holes and the same conductivity or Seebeck coefficient. Those are of the holes alone, and count the undoped crystal's own among them.", "The values without an axis are for grains of all orientations side by side.", "While one sign of carrier conducts, the coefficient depends on how the relaxation time changes with energy, and not on its length. The second set of values has scattering in proportion to the density of states, which in doped crystals missed measurements by more, nearly always falling short, and sometimes had the wrong sign. Among undoped semimetals it had the measured sign in CoSi, NbP, NbAs, TaAs and ScAs, but on r²SCAN's bands not in Fe₂VAl.", "Doping only moves the Fermi level in the static crystal's bands, which is crude at 10²¹ per cm³. Phonon drag and polarons are left out, and whether the crystal can be so doped or so heated isn't calculated."], "caution": "Some of these results are doubtful; see the notes after them.", "structure": {"cell": {"a": 4.263, "c": 7.927}, "sites": [["Ca", "2a", 0, 0, 0], ["Au", "2c", "1/3", "2/3", 0.25], ["P", "2d", "1/3", "2/3", 0.75]], "relaxed_in": "r²SCAN", "starting_structure": "a measured one from the Crystallography Open Database"}, "values": {"net_doping_per_cm3": [1e+18, 1e+19, 1e+20, 1e+21], "seebeck_coefficient_microvolt_per_K": {"300 K": [-86, -44, 55, null], "600 K": [-74, -49, 86, null], "900 K": [-41, -28, 73, null]}, "seebeck_coefficient_with_scattering_by_density_of_states_microvolt_per_K": {"300 K": [-48, -18, 28, null], "600 K": [5, 12, 45, null], "900 K": [39, 41, 50, null]}, "seebeck_coefficient_by_axis_microvolt_per_K": {"a": {"300 K": [-91, -51, 55, null], "600 K": [-66, -42, 87, null], "900 K": [-20, -8, 80, null]}, "c": {"300 K": [39, 79, 44, null], "600 K": [-166, -123, 69, null], "900 K": [-201, -185, -7, null]}}, "conductivity_over_relaxation_time_1e18_per_ohm_m_s": {"300 K": [4.2, 3.6, 12, null], "600 K": [7.2, 6.9, 12, null], "900 K": [12, 12, 15, null]}, "conductivity_over_relaxation_time_by_axis_1e18_per_ohm_m_s": {"a": {"300 K": [6.1, 5.1, 17, null], "600 K": [9.9, 9.5, 17, null], "900 K": [16, 16, 21, null]}, "c": {"300 K": [0.46, 0.58, 2.9, null], "600 K": [1.8, 1.7, 2.9, null], "900 K": [4.0, 3.9, 3.7, null]}}, "undoped_seebeck_coefficient_microvolt_per_K": {"300 K": -89, "600 K": -77, "900 K": -42}, "undoped_seebeck_coefficient_with_scattering_by_density_of_states_microvolt_per_K": {"300 K": -51, "600 K": 4, "900 K": 39}, "undoped_seebeck_coefficient_by_axis_microvolt_per_K": {"a": {"300 K": -94, "600 K": -68, "900 K": -22}, "c": {"300 K": 31, "600 K": -170, "900 K": -203}}, "undoped_conductivity_over_relaxation_time_1e18_per_ohm_m_s": {"300 K": 4.3, "600 K": 7.2, "900 K": 12}, "undoped_conductivity_over_relaxation_time_by_axis_1e18_per_ohm_m_s": {"a": {"300 K": 6.2, "600 K": 9.9, "900 K": 16}, "c": {"300 K": 0.45, "600 K": 1.8, "900 K": 4.0}}, "undoped_carriers_of_each_sign_per_cm3": {"300 K": 9.4e+18, "600 K": 2.6e+19, "900 K": 5.6e+19}, "fermi_level_below_the_valence_band_top_eV": {"300 K": [0.02, 0.04, 0.21, null], "600 K": [0.05, 0.06, 0.2, null], "900 K": [0.1, 0.11, 0.2, null]}, "conductivity_mass_in_electron_masses": {"300 K": [0.22, 0.22, 0.23, null], "600 K": [0.23, 0.24, 0.23, null], "900 K": [0.24, 0.24, 0.24, null]}, "seebeck_mass_in_electron_masses": {"300 K": [0.3, 0.29, 0.4, null], "600 K": [0.34, 0.34, 0.38, null], "900 K": [0.37, 0.37, 0.38, null]}, "highest_power_factor_over_relaxation_time_1e10_W_per_m_K2_s": {"300 K": 3.6, "600 K": 11, "900 K": 18}, "doping_at_that_power_factor_per_cm3": {"300 K": 1e+20, "600 K": 2e+20, "900 K": 3e+20}, "seebeck_coefficient_at_that_power_factor_microvolt_per_K": {"300 K": 55, "600 K": 76, "900 K": 77}, "overlap_of_these_bands_eV": 0.06}, "ground_state": {"method": "r²SCAN", "program": "dft", "energy_above_hull_meV_per_atom": 0, "magnetic_order": "none"}, "notes_on_the_results": {"notes": ["HSE06's levels were calculated at every k-point. A rough fit to them, from r²SCAN's bands, served only to choose the first of those k-points.", "The bands have an overlap of 0.06 eV, against an overlap of 0.30 eV in r²SCAN with spin–orbit coupling. A narrow gap or an overlap can change much with the method, and these results with it.", "Within 0.3 eV of their top, the valence bands have maxima at a point near k = (0.01, 0.01, 0) (one valley). Here k is in the reciprocal axes of the conventional cell. Valleys with a barrier of under 15 meV between them count as one. Where two bands cross, the interpolation can make the crossing look like a valley.", "The sums count the calculated bands' states within 1.2 eV of the band edges, with BoltzTraP2's limit on the Fermi function's argument (fd._FD_XMAX) set to 60. For the second set, our script finds the mean squared velocity at each energy in bins of 0.005 meV, on up to eight randomly shifted k-meshes.", "BoltzTraP2 interpolated the bands from 186 k-points that symmetry leaves distinct, and misses further points near the edges by about 3 meV. As a check, the sums were repeated with those further points in the interpolation, and on a coarser mesh of the interpolated bands, each time with other random shifts. That changes the given tables of Seebeck coefficients and conductivities by 8% or less, with a coefficient's size taken as at least 86 μV/K and at most 500.", "If the real crystal has a gap, even HSE06 may leave it too narrow or closed, since the structure was relaxed without one, which can move the bonds that set it.", "The undoped crystal's own electrons and holes change the coefficient by 10 μV/K or more up to 10¹⁹ per cm³ at 300 K, up to 10²⁰ at 600 K and up to 10²⁰ at 900 K, and the second set's often at heavier doping and lower temperature too. Those values, of which some even have their sign reversed, hang on the overlap, and on giving electrons and holes the same relaxation time.", "The undoped values hang on the overlap, and the coefficient above all on the assumption that electrons and holes have the same relaxation time. At 600 and 900 K the two sets disagree even in its sign, so the bands alone don't settle it.", "A null Seebeck coefficient at one doping is where the Fermi level would lie over 0.5 eV beyond the overlap, which wasn't calculated.", "The highest power factor is sought among the dopings of 10¹⁷ to 10²¹ per cm³ that give the coefficient the carriers' own sign, and leave the Fermi level within 0.5 eV of the overlap. At 300, 600 and 900 K its coefficient is under 100 μV/K in size, so the carriers' own conduction of heat would leave a poor thermoelectric."]}, "run_times": {"this_property": ["r²SCAN+SOC single point with band energies, 6 runs (6 atoms, 600 k-points): from 9 s (bands at 10 k-points) to 29 s (bands at 121 k-points) on 16 vCPUs (AMD EPYC), summing to 1.9 min.", "Gaussian-process model of a hybrid's correction to the bands, 5 runs: 1 to 2 s each on 4 vCPUs (AMD EPYC), summing to 7 s.", "HSE06+SOC single point with band energies, 9 runs (6 atoms, 75 k-points, light settings): from 61 s (bands at 2 k-points) to 38 min (bands at 115 k-points) on 16 vCPUs, summing to 1.7 h.", "BoltzTraP2, band interpolation and Boltzmann transport, 3 runs (6 atoms, 6 bands): from 39 s to 44 s (both of those: 186 irreducible k-points) on 4 vCPUs (Intel Xeon), summing to 2.1 min.", "BoltzTraP2, band interpolation and search for valleys (6 atoms, 6 bands, 186 irreducible k-points): 22 s on 4 vCPUs (Intel Xeon).", "Together these used 29 vCPU-hours."]}}